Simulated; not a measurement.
{"guest": "H", "face": "Rh(111)", "about": "H in place of Rh, from the face inwards. That bears on whether it gathers at the face of a growing film of Rh, or is buried in it. The face was cut from the crystal with a = 3.81 Å. In r²SCAN+rVV10 a thinner clean slab has a lower magnetic state, which isn't used.", "method": "Plane-wave PAW DFT in VASP 6.6.1, with its usual datasets at 450 eV. rev-vdW-DF2 made the structures, from the proposals of the learned potential PET-MAD. RPBE, BEEF-vdW and r²SCAN+rVV10 are single points on those, with all lengths scaled to each one's own lattice. The face is an ideal one, in a small cell with no other defect, and energies are electronic unless they say otherwise. The slab is Rh54, 10.9 Å thick with its lowest 18 atoms held, in a cell of 0.56 nm² by 24.5 Å. Its k-mesh is 3×3 for structures and 4×4 shifted for energies, which are extrapolated from a Gaussian smearing of 0.2 eV, and have a dipole correction. The slab's runs have no spin, and each state was tested for a magnet from one start in rev-vdW-DF2. Against rev-vdW-DF2's, lengths are +1.2% in RPBE, +1.2% in BEEF-vdW, -0.3% in r²SCAN+rVV10. The guest is counted from ½ H2, in the gas, and the atom that it replaces from solid Rh.", "search": "One Rh atom was replaced in each of 3 of its planes. At each site, PET-MAD relaxed 32 starts up to 1.5 Å off the site, and DFT the lowest one or two that stayed within 2.4 Å of it and left the other atoms on theirs. Any structure in which whole planes of the film had slid was set aside, even if lower, since these values are for the unfaulted film. The guest may be lower between the atoms, on top of the face, or where a neighbour has filled the site, none of which is sought here, and nor is any barrier.", "known_errors": ["Our check against measurements, mostly quoted ones, had only lone atoms in pure metals, with no halogen and only two on a lattice site. It added the interstitials' zero-point energies. For the deepest H's energy against the enthalpy of solution in the bulk, in 14 cases (H), rev-vdW-DF2 was off by a mean 0.11 eV (24% of their mean size), and by 21% in the changes between them, which met our mark. The first figure is 42% in RPBE, 52% in BEEF-vdW and 23% in r²SCAN+rVV10. For the face's state against the deepest, beside the enthalpy of segregation, in 15 cases (C, S, Si and H), rev-vdW-DF2 was off by a mean 0.29 eV (23% of their mean size), and by 56% in the changes between them, which missed our mark. The first figure is 25% in RPBE, 25% in BEEF-vdW and 30% in r²SCAN+rVV10. Those on a lattice site were off by 0.70 eV (50%) and 0.75 eV (79%), against measurements that we had marked beforehand as weak.", "In random samples, the differences between a case's states and tops moved by a mean 0.01 eV (1% of their mean size) and at most 0.10 eV, in 174 cases, with two more k-points each way in rev-vdW-DF2. Lone atoms' formation energies then moved by a mean 0.01 eV (1% of their mean size) and at most 0.14 eV, in 171 cases. The Bader charges' grid wasn't tested.", "Our DFT code, a second code with its own datasets, differed on the energies between states and tops by a mean 0.02 eV (1% of their mean size) and at most 0.14 eV, in 122 cases, and in r²SCAN+rVV10 by a mean 0.02 eV (1% of their mean size) and at most 0.15 eV, in 122 cases. It didn't repeat the formation energies.", "On lattice sites, a larger slab moved those differences in rev-vdW-DF2 by a mean 0.11 eV (13% of their mean size) and at most 0.53 eV, in 18 cases, and the formation energies by a mean 0.09 eV (5% of their mean size) and at most 0.59 eV, in 20 cases.", "Between the atoms, a larger slab moved those differences in rev-vdW-DF2 by a mean 0.08 eV (4% of their mean size) and at most 0.37 eV, in 9 cases, and the formation energies by a mean 0.05 eV (4% of their mean size) and at most 0.20 eV, in 9 cases.", "With three times the starts, on the same potential, 1 of 119 states and 1 of 15 tops were new or over 0.05 eV lower."], "sites": [{"site_under_the_outermost_atoms_Å": 0.0, "the_guest_lies": "at the side of the vacancy, whose own cost these energies include", "formation_energy_eV": {"rev-vdW-DF2": 0.88, "RPBE": 0.89, "BEEF-vdW": 0.92, "r²SCAN+rVV10": 0.84, "range": "0.08 eV, 9% of their mean size", "signs": "agree"}, "energy_over_that_at_4.3_Å_eV": {"rev-vdW-DF2": -1.07, "RPBE": -0.95, "BEEF-vdW": -1.06, "r²SCAN+rVV10": -1.07, "range": "0.12 eV, 12% of their mean size", "signs": "agree"}, "in_rev-vdW-DF2": {"move_off_the_site_Å": 1.78, "height_over_the_clean_face's_outermost_atoms_Å": 0.82, "nearest_neighbours_Å": {"Rh": [1.76, 1.76]}, "bader_charge_e": -0.14, "largest_move_of_a_film_atom_Å": 0.04, "it_and_its_neighbours_Å": "H 0.00 0.00 0.82; Rh 0.02 -1.56 0.00; Rh -1.34 0.80 0.00"}}, {"site_under_the_outermost_atoms_Å": 2.2, "the_guest_lies": "at the side of the vacancy, whose own cost these energies include", "formation_energy_eV": {"rev-vdW-DF2": 1.49, "RPBE": 1.39, "BEEF-vdW": 1.54, "r²SCAN+rVV10": 1.37, "range": "0.17 eV, 12% of their mean size", "signs": "agree"}, "energy_over_that_at_4.3_Å_eV": {"rev-vdW-DF2": -0.47, "RPBE": -0.45, "BEEF-vdW": -0.44, "r²SCAN+rVV10": -0.54, "range": "0.10 eV, 21% of their mean size", "signs": "agree"}, "in_rev-vdW-DF2": {"move_off_the_site_Å": 1.15, "height_over_the_clean_face's_outermost_atoms_Å": -1.0, "nearest_neighbours_Å": {"Rh": [1.81, 1.81, 1.81]}, "bader_charge_e": -0.04, "largest_move_of_a_film_atom_Å": 0.08, "it_and_its_neighbours_Å": "H 0.00 0.00 -1.00; Rh 0.00 1.55 -0.08; Rh 1.34 -0.78 -0.08; Rh -1.34 -0.78 -0.08"}}, {"site_under_the_outermost_atoms_Å": 4.3, "the_guest_lies": "at the side of the vacancy, whose own cost these energies include", "formation_energy_eV": {"rev-vdW-DF2": 1.96, "RPBE": 1.84, "BEEF-vdW": 1.98, "r²SCAN+rVV10": 1.92, "range": "0.14 eV, 7% of their mean size", "signs": "agree"}, "in_rev-vdW-DF2": {"move_off_the_site_Å": 1.24, "height_over_the_clean_face's_outermost_atoms_Å": -4.71, "nearest_neighbours_Å": {"Rh": [1.82, 1.82, 1.87]}, "bader_charge_e": -0.07, "largest_move_of_a_film_atom_Å": 0.06, "it_and_its_neighbours_Å": "H 0.00 0.00 -4.71; Rh 1.67 -0.61 -4.34; Rh 0.30 1.75 -4.34; Rh 0.30 0.17 -6.56"}}], "run_times": ["rev-vdW-DF2 single points on a crystal at several volumes in VASP (1 atoms): 361 s on 16 vCPUs (AMD EPYC).", "RPBE single points on a crystal at several volumes in VASP (1 atoms): 28 s on 16 vCPUs (Intel Xeon).", "BEEF-vdW single points on a crystal at several volumes in VASP (1 atoms): 242 s on 16 vCPUs (Intel Xeon).", "r²SCAN+rVV10 single points on a crystal at several volumes in VASP (1 atoms): 82 s on 16 vCPUs (AMD EPYC).", "a search with the learned potential PET-MAD, 4 runs (54 atoms): 54 to 75 s each on 16 vCPUs (AMD EPYC).", "rev-vdW-DF2 relaxation of a slab in VASP, with the learned potential PET-MAD choosing the steps, 8 runs (54 atoms): 661 to 2,590 s each on 16 vCPUs (AMD EPYC, Intel Xeon).", "rev-vdW-DF2 single point on a slab in VASP, with Bader's charges by critic2, 5 runs (54 atoms): 700 to 1,322 s each on 16 vCPUs (AMD EPYC, Intel Xeon).", "RPBE, BEEF-vdW and r²SCAN+rVV10 single points on a slab in VASP, 4 runs (54 atoms): 2,144 to 4,159 s each on 16 vCPUs (AMD EPYC, Intel Xeon).", "rev-vdW-DF2 test for spin in VASP, 4 runs (54 atoms): 2,513 to 7,492 s each on 16 vCPUs (AMD EPYC).", "rev-vdW-DF2 relaxation of a molecule, and its single points in four functionals, in VASP (2 atoms): 132 s on 16 vCPUs (AMD EPYC)."]}